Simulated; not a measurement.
{"formula": "RbEuZnSe3", "space_group": "Cmcm", "property": "magnetic ground state among collinear orders", "method": {"name": "r²SCAN+rVV10", "program": "dft", "known_error": "On compounds whose moments are Eu's in our tests, it told rightly whether a magnet has a net moment or is an antiferromagnet in 40 of 65, gave a net moment to 25 of the 51 antiferromagnets, and gave moments to all 6 that have no magnetic order. Its competing phases and elements may have used any of our builds. Put on one zero, their energies agreed within 0.13 meV per atom in nine of ten, but about one magnetic run in fifty ended in another state."}, "notes": ["The moments are spins alone, and a site's is that within a sphere whose radius is about 0.4 of its atom's shortest bond.", "A label such as Se1 counts that element's sites, in the structure's order.", "r²SCAN puts Eu's filled 4f levels too high, which narrows the gap of a compound of divalent Eu or closes it, and its volume can be 5% too small."], "caution": "Some of these results are doubtful; see the notes after them.", "values": {"magnetic_order": "antiferromagnetic", "kind_of_order_is_decided_in_this_method": false, "net_moment_μB_per_formula_unit": 0.0, "site_moments_μB": {"Eu": [6.42, -6.42], "Se1": [0.06, -0.06], "Se2": [0.12, -0.12]}, "list_of_orders": [{"order": "the ground state's order (spins opposed in none of the Eu–Eu pairs at 4.19 Å, none at 5.61 Å and all at 7.70 Å)", "energy_meV_per_magnetic_atom": -0.6}, {"order": "parallel spins", "energy_meV_per_magnetic_atom": 0}, {"order": "spins opposed in none of the Eu–Eu pairs at 4.19 Å, half at 5.61 Å and none at 7.70 Å", "energy_meV_per_magnetic_atom": 6.7}, {"order": "spins opposed in none of the Eu–Eu pairs at 4.19 Å, half at 5.61 Å and all at 7.70 Å", "energy_meV_per_magnetic_atom": 6.7}, {"order": "spins opposed in none of the Eu–Eu pairs at 4.19 Å, all at 5.61 Å and all at 7.70 Å", "energy_meV_per_magnetic_atom": 8.4}]}, "structure": {"cell": {"a": 4.191, "b": 14.824, "c": 11.22}, "sites": [["Rb", "4c", 0, 0.2587, 0.25], ["Eu", "4a", 0, 0, 0], ["Zn", "4c", 0, 0.5403, 0.25], ["Se", "4c", 0, 0.9417, 0.25], ["Se", "8f", 0, 0.3725, 0.5666]], "relaxed_in": "r²SCAN+rVV10", "starting_structure": "a calculated one, made by putting other elements into a structure from the Materials Project or the Crystallography Open Database and relaxing it with the learned potential PET-OMat"}, "ground_state": {"method": "r²SCAN+rVV10", "program": "dft", "energy_above_hull_meV_per_atom": 26}, "notes_on_the_results": {"notes": ["By their coarse meshes of k-points, the list's energies can be several meV off.", "The magnetic order is undecided, since the lowest states are too close to rank with confidence. One of them has a net moment of 6.0 μB per formula unit, and the values are for another. Spins are parallel out to 7.00 Å, and opposed in all of the Eu–Eu pairs at 7.70 Å and in none at 8.38 Å. The spins form alternating (010) layers, 7.4 Å apart. The pairs that Se bridges at over 140° are Eu–Se–Eu at 5.61 Å (146°), all parallel.", "This is the lowest state found from ten collinear starts. The list's distances and energies, per Eu, are from rougher runs with fewer k-points, on the structure relaxed from parallel spins. With the full k-points, and relaxed only where that promised a gain, this state lies 0.5 meV per Eu below parallel spins. Relaxing this order promised next to no gain, so its structure is the one to which the parallel start relaxed. The list leaves out further states, from +9.1 up.", "r²SCAN+rVV10 can choose the wrong magnetic order in a metal."]}}